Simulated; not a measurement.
{"formula": "C14H12MnNO3", "space_group": "P-1", "property": "magnetic ground state among collinear orders", "method": {"name": "r²SCAN+rVV10", "program": "dft", "known_error": "On insulators without a U in our tests, it told rightly whether a magnet has a net moment or is an antiferromagnet in 124 of 135, missed measured ordered moments by 0.4 μB on average, and gave an order to 9 of 22 that really have none. Its competing phases and elements may have used any of our builds. Put on one zero, their energies agreed within 0.13 meV per atom in nine of ten, but about one magnetic run in fifty ended in another state."}, "notes": ["In a crystal of molecules, the gap in r²SCAN+rVV10 was typically 35 to 45% narrower than by G₀W₀ in our tests."], "structure": {"cell": {"a": 6.826, "b": 7.001, "c": 13.076, "alpha": 80.15, "beta": 81.41, "gamma": 89.2}, "sites": [["N", "2i", 0.2221, 0.2237, 0.1569], ["H", "2i", 0.0156, 0.059, 0.3618], ["H", "2i", 0.0653, 0.6085, 0.143], ["H", "2i", 0.096, 0.9595, 0.1391], ["H", "2i", 0.1331, 0.3281, 0.0088], ["H", "2i", 0.1621, 0.1607, 0.7113], ["H", "2i", 0.214, 0.7918, 0.4603], ["H", "2i", 0.2286, 0.9462, 0.2477], ["H", "2i", 0.3069, 0.4766, 0.0487], ["H", "2i", 0.3233, 0.1816, 0.5279], ["H", "2i", 0.3478, 0.491, 0.4043], ["H", "2i", 0.3584, 0.9726, 0.1191], ["H", "2i", 0.3837, 0.256, 0.0075], ["Mn", "2i", 0.2403, 0.6775, 0.7547], ["C", "2i", 0.0023, 0.7917, 0.6727], ["C", "2i", 0.0233, 0.4996, 0.2116], ["C", "2i", 0.0931, 0.3039, 0.2268], ["C", "2i", 0.0837, 0.4658, 0.6901], ["C", "2i", 0.0999, 0.6467, 0.6182], ["C", "2i", 0.1694, 0.2969, 0.6569], ["C", "2i", 0.1998, 0.6554, 0.5144], ["C", "2i", 0.2253, 0.014, 0.1667], ["C", "2i", 0.2626, 0.3273, 0.0498], ["C", "2i", 0.2441, 0.7852, 0.8668], ["C", "2i", 0.2591, 0.3095, 0.5551], ["C", "2i", 0.2738, 0.4878, 0.484], ["C", "2i", 0.4134, 0.4987, 0.7933], ["C", "2i", 0.4283, 0.8377, 0.6809], ["O", "2i", 0.2498, 0.8553, 0.9406], ["O", "2i", 0.4492, 0.0573, 0.3674], ["O", "2i", 0.4744, 0.6211, 0.1849]], "relaxed_in": "r²SCAN+rVV10", "starting_structure": "a measured one from the Crystallography Open Database"}, "values": {"magnetic_order": "none", "kind_of_order_is_decided_in_this_method": true, "net_moment_μB_per_formula_unit": 0.0}, "ground_state": {"method": "r²SCAN+rVV10", "program": "dft", "energy_above_hull_meV_per_atom": 242}, "notes_on_the_results": {"notes": ["Its volume ends 5% smaller than in the measured structure from which it began. The calculation leaves out thermal and zero-point expansion.", "No moments survive from a start with parallel spins."]}}